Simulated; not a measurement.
{"formula": "SrCuMg30O32", "space_group": "P4/mmm", "property": "band gap and magnetic moments under pressure", "method": {"name": "r²SCAN, from cells of slightly less and more volume with the shape and atoms relaxed, at 0 K", "program": "dft", "known_error": "In our tests of r²SCAN on nine mostly stiff crystals without moments, the gap's dE/d ln V was on average 1.0 eV from the measured one and its dE/dP 7 meV per GPa, though a soft crystal's error per GPa can be many times that, and those tests say nothing of a magnet's slopes."}, "notes": ["The remaining notes are on the crystal's structure and ground state.", "r²SCAN can choose the wrong magnetic order, or give one to a crystal that really has none."], "caution": "Some of these results are doubtful; see the notes after them.", "structure": {"cell": {"a": 8.521, "c": 8.443}, "sites": [["Sr", "1a", 0, 0, 0], ["Cu", "1b", 0, 0, 0.5], ["Mg", "1c", 0.5, 0.5, 0], ["Mg", "1d", 0.5, 0.5, 0.5], ["Mg", "2e", 0, 0.5, 0.5], ["Mg", "2f", 0, 0.5, 0], ["Mg", "4j", 0.2552, 0.2552, 0], ["Mg", "4k", 0.2498, 0.2498, 0.5], ["Mg", "8s", 0.2565, 0, 0.2561], ["Mg", "8t", 0.2507, 0.5, 0.2509], ["O", "2g", 0, 0, 0.2744], ["O", "2h", 0.5, 0.5, 0.2506], ["O", "4i", 0, 0.5, 0.2525], ["O", "4l", 0.2698, 0, 0], ["O", "4m", 0.2604, 0, 0.5], ["O", "4n", 0.2538, 0.5, 0], ["O", "4o", 0.2517, 0.5, 0.5], ["O", "8r", 0.2494, 0.2494, 0.2498]], "relaxed_in": "r²SCAN", "starting_structure": "a calculated one from the Materials Project"}, "values": {"gap_slope_with_pressure_meV_per_GPa": 2.6, "gap_slope_with_log_volume_eV": -0.43, "least_direct_gap_slope_with_log_volume_eV": null, "log_moment_slope_with_log_volume": null, "hydrostatic_bulk_modulus_GPa": 162}, "ground_state": {"method": "r²SCAN", "program": "dft", "energy_above_hull_meV_per_atom": 50, "band_gap_eV": 1.39, "magnetic_order": "antiferromagnetic"}, "notes_on_the_results": {"notes": ["With 2% less and more volume (steps of 0.02 in ln V), and the shape and atoms relaxed, in the same magnetic order, the pressure changes by +3.37 and −3.10 GPa, which is a bulk modulus of 162 GPa. Each 1% of volume changes a by 0.34% and c by 0.31%.", "The r²SCAN gap changes by +9 meV when squeezed and by −8 meV when stretched, so dE/d ln V is −0.43 eV and dE/dP is 2.6 meV per GPa.", "The least direct gap is given no slope, since the cell folds the bands of a smaller one.", "The moments are too weak for a slope, at 0.017 μB per atom. From the squeezed cell to the stretched one, the integral of the spin density's size is 0.017, 0.017 and 0.017 μB per atom.", "A slope of under 1 eV in the volume is within the method's error, so even its sign is unsure.", "The remaining notes are on the crystal's structure and ground state.", "Without a U, the gap in r²SCAN of a compound with moments on an open d shell can be several times too narrow."]}, "run_times": {"this_property": ["r²SCAN relaxation in a fixed cell, 6 runs (128 atoms, 48 k-points, spin-polarised): from 80 s to 3.2 min (both of those: 3 steps) on 16 vCPUs, summing to 13 min.", "r²SCAN single point with band energies, 3 runs (128 atoms, 48 k-points, bands at 9 k-points, spin-polarised): 61 s to 2.6 min each on 16 vCPUs, summing to 5.2 min.", "Together these used 4.9 vCPU-hours."]}}